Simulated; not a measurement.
{"formula": "RuP4", "space_group": "P-1", "property": "relaxed structure and ground state", "method": {"name": "LDA", "program": "dft", "in_general": "The crystal is relaxed with density functional theory in a plane-wave PAW code, using LDA, the local density approximation, with spin. DFT starts from a learned potential's guess (PET-MAD or PET-OMat) where that lies near the starting structure, and from the starting structure too where the guess goes far. A few collinear magnetic orders are tried wherever a moment survives, and the relaxation keeps the starting symmetry unless such an order lowers it. All this is at 0 K, for perfectly ordered crystals, without zero-point energy, spin–orbit coupling, a Hubbard U or long-range dispersion forces.", "caveats": ["Its PAW files were made for PBE, and in tests two programs' LDA formation energies typically differed by 0.01 eV per atom, and by 0.02 in oxides."]}, "values": {"volume_Å3_per_atom": 15.08, "density_g_per_cm3": 4.95, "formation_energy_eV_per_atom": -0.545, "band_gap_eV": 1.05, "least_direct_gap_eV": 1.25, "magnetic_order": "none"}, "structure": {"cell": {"a": 4.674, "b": 7.092, "c": 7.468, "alpha": 111.21, "beta": 90.35, "gamma": 100.43}, "sites": [["Ru", "1a", 0, 0, 0], ["Ru", "2i", 0.0592, 0.6268, 0.3282], ["P", "2i", 0.1747, 0.162, 0.7855], ["P", "2i", 0.2028, 0.7036, 0.8752], ["P", "2i", 0.2711, 0.4272, 0.4519], ["P", "2i", 0.3396, 0.9131, 0.5618], ["P", "2i", 0.3906, 0.1673, 0.2301], ["P", "2i", 0.4009, 0.6319, 0.1005]], "relaxed_in": "LDA", "starting_structure": "a measured one from the Crystallography Open Database", "before_relaxation": {"space_group": "P-1", "cell": {"a": 4.713, "b": 7.145, "c": 7.519, "alpha": 111.08, "beta": 90.35, "gamma": 100.48}, "sites": [["Ru", "1a", 0, 0, 0], ["Ru", "2i", 0.0583, 0.6206, 0.3286], ["P", "2i", 0.178, 0.1622, 0.7852], ["P", "2i", 0.2048, 0.7039, 0.8751], ["P", "2i", 0.2729, 0.4271, 0.4511], ["P", "2i", 0.3405, 0.9144, 0.563], ["P", "2i", 0.3914, 0.1679, 0.2315], ["P", "2i", 0.4021, 0.6317, 0.099]]}}, "measured": ["Measured at an unlisted temperature: a = 4.713 Å, b = 7.145 Å, c = 7.519 Å, α = 111.08°, β = 90.35° and γ = 100.48° (Braun and Jeitschko, Zeitschrift für anorganische und allgemeine Chemie 445, 157, 1978; COD 1534314). The relaxed volume is 2.3% smaller. In the measured cell, the relaxed fractional coordinates put every atom within 0.05 Å of its measured place."], "notes_on_the_results": {"notes": ["Relaxed RuP₄: space group P-1, 15 atoms in the primitive cell, 15.08 Å³ per atom, 4.95 g/cm³", "Neighbours: Ru1 and Ru2 have 6 P at 2.30 to 2.38 Å [RuP₆ octahedron, angles 77 to 100°]. P1, P2 and P3 have 2 P at 2.15 to 2.23 Å and 2 Ru at 2.30 to 2.38 Å. P4, P5 and P6 have 3 P at 2.15 to 2.29 Å and 1 Ru at 2.31 to 2.35 Å. The shortest Ru–Ru distance is 3.62 Å.", "Formation energy: −0.545 eV per atom, from hcp Ru (space group P6_3/mmc) and black P (space group Cmce; measured enthalpies usually start from red P or else from white P, which lies higher).", "Magnetism: no moments survive from a start with parallel spins.", "Band gap (LDA): 1.05 eV, indirect, from a point near k = (−0.25, 0.38, 0.27) to a point near k = (−0.19, 0.06, 0.38). At their nearest, the two edges' k-points lie 0.29 Å⁻¹ apart. The least direct gap is 1.25 eV, at a point near k = (−0.22, 0.31, 0.22). Here k is in the reciprocal axes of the conventional cell."]}, "run_times": {"this_calculation": ["LDA single point (15 atoms, 45 k-points, spin-polarised): 10 s on 4 vCPUs (AMD EPYC).", "LDA single point (15 atoms, 200 k-points): 13 s on 16 vCPUs (Intel Xeon).", "LDA relaxation (15 atoms, 45 k-points, 5 steps): 6 s on 16 vCPUs (Intel Xeon).", "LDA single point with band energies (15 atoms, 45 k-points, bands at 186 k-points): 10 s on 16 vCPUs (Intel Xeon).", "LDA single point with band energies, 3 runs (15 atoms, 45 k-points): from 6 s (bands at 15 k-points) to 11 s (bands at 84 k-points) on 4 vCPUs (AMD EPYC), summing to 24 s.", "Together these used 10 vCPU-minutes."]}}